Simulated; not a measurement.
{"formula": "Na3PbIn3Br8", "space_group": "R-3m", "property": "spin–orbit splittings at the band edges", "method": {"name": "r²SCAN with spin–orbit coupling", "program": "dft", "known_error": "In our tests on 11 semiconductors with no atom heavier than tellurium, r²SCAN's split-off energies were typically 5% under the measured ones (in Carrier and Wei, arXiv:cond-mat/0403409), while its gaps are usually too narrow, and its spin splittings have had only one test against measurement (Sakano et al., arXiv:1205.3005)."}, "notes": ["The bands, and so the gap, were made self-consistent with spin–orbit coupling, with no atom moved.", "The crystal has an inversion, which with time reversal keeps every level twofold, so no band's spins are split.", "Coordinates of k are in the reciprocal axes of the conventional cell.", "The remaining notes are on the crystal's structure and ground state.", "Without spin–orbit coupling, the gap in r²SCAN+rVV10 of a halide of Tl or Pb is typically about 10% too narrow."], "values": {"r²SCAN_gap_without_the_coupling_eV": 2.48, "r²SCAN_gap_with_the_coupling_eV": 2.39, "valence_top_at": "zone-boundary point k = (0, 0, 1.5)", "conduction_bottom_at": "Γ", "valence_spin_splitting_meV": 0, "valence_spin_splitting_coefficient_α_eV_Å": 0, "conduction_spin_splitting_meV": 0, "conduction_spin_splitting_coefficient_α_eV_Å": 0}, "structure": {"cell": {"a": 8.569, "c": 22.84}, "sites": [["Na", "9d", 0.5, 0, 0.5], ["Pb", "3b", 0, 0, 0.5], ["In", "9e", 0.5, 0, 0], ["Br", "6c", 0, 0, 0.2383], ["Br", "18h", 0.1629, 0.8371, 0.0933]], "relaxed_in": "r²SCAN+rVV10", "starting_structure": "a calculated one from the Alexandria database"}, "ground_state": {"method": "r²SCAN+rVV10", "program": "dft", "energy_above_hull_meV_per_atom": 53, "magnetic_order": "none"}, "notes_on_the_results": {"notes": ["Without the coupling, neither edge is a threefold level that lies clear of the other bands, so no split-off energy is given."]}, "run_times": {"this_property": ["r²SCAN single point, 2 runs (15 atoms): 7 s (25 k-points) and 12 s (108 k-points) on 4 vCPUs (Intel Xeon).", "r²SCAN single point with band energies (15 atoms, 25 k-points, bands at 36 k-points): 7 s on 16 vCPUs (Intel Xeon).", "r²SCAN single point with band energies, 2 runs (15 atoms, 25 k-points): 21 s (bands at 11 k-points) and 33 s (bands at 24 k-points) on 4 vCPUs (Intel Xeon).", "r²SCAN+SOC single point with band energies (15 atoms, 25 k-points, with a search for the band edges over many further k-points): 13 s on 16 vCPUs (Intel Xeon).", "Together these used 10 vCPU-minutes."]}}